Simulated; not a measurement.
{"formula": "MnGeOSe", "space_group": "P4/nmm", "property": "altermagnetism and spin splitting", "method": {"name": "r²SCAN+rVV10", "program": "dft", "known_error": "Its classing of a given order agreed with a second analysis for all 137 antiferromagnets in our tests, so it is as sure as the calculated order and structure."}, "notes": ["These values belong to the calculated collinear order, which may well not be the real one, and another order would have others.", "In the calculated order, spins are opposed in half of the Mn–Mn pairs at 3.93 Å and in all at 5.07 Å. The real crystal's pattern can be another.", "The remaining notes are on the crystal's structure and ground state.", "Without a U, the gap in r²SCAN+rVV10 of a compound with moments on an open d shell can be several times too narrow.", "r²SCAN+rVV10 can choose the wrong magnetic order, or give one to a crystal that really has none."], "caution": "The crystal's structure or ground state is in some doubt; see the notes after the results.", "values": {"is_altermagnet": false, "largest_spin_moment_within_a_sphere_μB": 3.77}, "structure": {"origin_choice": 2, "cell": {"a": 5.068, "c": 6.563}, "sites": [["Mn", "2c", 0.25, 0.25, 0.1238], ["Ge", "2c", 0.25, 0.25, 0.6788], ["O", "2c", 0.25, 0.25, 0.4208], ["Se", "2a", 0.75, 0.25, 0]], "relaxed_in": "r²SCAN+rVV10", "starting_structure": "a calculated one from the Open Quantum Materials Database"}, "ground_state": {"method": "r²SCAN+rVV10", "program": "dft", "energy_above_hull_meV_per_atom": 444, "magnetic_order": "antiferromagnetic"}, "notes_on_the_results": {"notes": ["It isn't an altermagnet, since a translation takes one spin's atoms to the other's, which makes the two spins' bands the same at every k-point. None of the orders that were searched is one.", "The remaining notes are on the crystal's structure and ground state.", "Another structure of this formula, one from OQMD in space group Pca2_1, lies 267 meV per atom below the crystal.", "In its magnetic order, a distortion strains the crystal by up to 0.2%, which is averaged out in the structure that is given."]}}